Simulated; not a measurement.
{"formula": "Rb4Fe3F12", "space_group": "C2/m", "property": "refractive index and optical absorption", "method": {"name": "r²SCAN+U by independent particles, moved to HSE06's gap, without excitons, local fields, phonons or spin–orbit coupling", "program": "dft", "known_error": "We have no test on magnets, and in our tests on 54 other crystals with direct gaps over 1.2 eV, it missed the refractive index measured below the gap by 3% on average."}, "notes": ["In a magnet one shift for all transitions is crude, and those within an ion's own shell, which colour many such crystals, are missing.", "The onsets share the error of HSE06's gap. In our tests on 44 magnetic insulators of 3d metals, HSE06 missed the measured gap, mostly an edge of absorption, by 0.7 eV on average, and was usually too wide.", "Coordinates of k are in the reciprocal axes of the conventional cell.", "The remaining notes are on the crystal's structure and ground state.", "In our tests on five chlorides and bromides, the gap in r²SCAN with a U was up to 1.5 eV too narrow. We have tested no fluoride, whose gap may be several eV too narrow.", "r²SCAN+U can choose the wrong magnetic order, or give one to a crystal that really has none.", "With a U, an order of the d orbitals can distort a crystal far more than it really does."], "caution": "The crystal's structure or ground state is in some doubt; see the notes after the results.", "values": {"refractive_index_at_long_wavelengths": 1.54, "electronic_permittivity": 2.39, "refractive_index_at_589_nm": 1.56, "refractive_index_at_589_nm_by_polarisation": {"perpendicular to the ab plane": 1.55, "along b": 1.57, "along a": 1.57}, "birefringence_at_long_wavelengths": 0.014, "birefringence_at_589_nm": 0.016, "abbe_number": null, "onset_of_direct_absorption_at_1_per_μm_eV": 4.61, "onset_above_band_gap_eV": 2.26, "onset_of_direct_absorption_at_10_per_μm_eV": 5.57, "direct_absorption_at_589_nm_per_μm": 0, "efficiency_of_an_ideal_solar_cell_0.5_μm_thick_by_direct_absorption_percent": 0.0}, "structure": {"cell": {"a": 10.174, "b": 5.872, "c": 10.133, "beta": 109.06}, "sites": [["Rb", "4i", 0.1381, 0, 0.4113], ["Rb", "4i", 0.2866, 0, 0.8668], ["Fe", "2a", 0, 0, 0], ["Fe", "4i", 0.4178, 0, 0.2503], ["F", "4i", 0.2165, 0, 0.122], ["F", "4i", 0.3912, 0, 0.6485], ["F", "8j", 0.0441, 0.2593, 0.8809], ["F", "8j", 0.1263, 0.2629, 0.6472]], "relaxed_in": "r²SCAN+U (U = 2.5 eV on Fe)", "starting_structure": "a guess, made by putting other elements into another crystal's structure, and relaxing or resizing it with learned potentials"}, "ground_state": {"method": "r²SCAN+U", "program": "dft", "energy_above_hull_meV_per_atom": 2, "magnetic_order": "ferrimagnetic", "kind_of_order_is_decided_in_this_method": false}, "notes_on_the_results": {"notes": ["Every transition is moved up by 0.84 eV, which makes the least direct gap 4.30 eV, as in HSE06. The band gap in HSE06 is 2.35 eV, and without a phonon or the flip of a spin nothing is absorbed between the two.", "The transition across r²SCAN+U's least direct gap, at the zone-boundary point k = (1, 0, −0.5), is forbidden or nearly so: its Kane energy 2|p|²/m is under 0.01 eV. The first transition at that point whose mean Kane energy is 1 eV or more lies 1.41 eV higher.", "Direct absorption that is under 1 per μm, but can still matter in a thick piece, begins at the least direct gap of 4.30 eV.", "The polarisations' onsets lie close together: their spread, from where one reaches 1 per μm to where all do, is 0.03 eV.", "Up to 11 eV, the mean ε₂, smoothed by 0.1 eV, has peaks of 0.28 at 4.7 eV, 2.4 at 5.7 eV and 1.4 at 8.4 eV.", "The mean index rises by 0.0129 from 656 to 486 nm, for an Abbe number of 43.6, which doesn't count, since with the flip of a spin the crystal could absorb some of that light across its band gap.", "Sunlight (AM1.5G) offers 8.2 mA/cm² above the band gap of 2.35 eV, of which a film 500 nm thick on a mirror, with no reflection at its front, absorbs 0.0 by direct transitions. With only the radiative loss of a perfect absorber with that gap, a film's efficiency would be 0.0%.", "The remaining notes are on the crystal's structure and ground state.", "The crystal's relaxation began in space group R-3m with 19 atoms in the primitive cell, and didn't keep that symmetry.", "The magnetic order is undecided, since the lowest states are too close to rank with confidence."]}, "run_times": {"this_property": ["HSE06 single point with band energies (19 atoms, 24 k-points, bands at 3 k-points, spin-polarised): 83 s on 16 vCPUs (Intel Xeon).", "r²SCAN+U single point with independent-particle optics (19 atoms, 160 k-points, 40-point k-mesh for the optics, 162 bands, k·p interpolation between the k-points, spin-polarised): 68 s on 16 vCPUs (Intel Xeon).", "r²SCAN+U single point with independent-particle optics (19 atoms, 160 k-points, 1 k-point for the optics, 46 empty bands, spin-polarised): 1.7 min on 16 vCPUs (Intel Xeon).", "Together these used 68 vCPU-minutes."]}}